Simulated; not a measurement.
{"formula": "K2TlRuBr6", "space_group": "P-1", "property": "effective masses", "method": {"name": "r²SCAN+rVV10 without spin–orbit coupling or phonons, as the bare bands' conductivity masses, averaged over each edge's carriers at 300 K", "program": "The DFT code and BoltzTraP2 26.3.1", "known_error": "We have no test on magnets or on bands as narrow as its holes', whose masses depend strongly on the functional, and whose real carriers often hop as small polarons."}, "notes": ["A carrier's mass is the harmonic mean over directions.", "The distance to the next band is the least at one k-point, among the states within 0.1 eV of the edge.", "Spin–orbit coupling on its heavy atoms can change the masses markedly.", "The moments are held in their order, which a real crystal may have lost at 300 K. Another order, even of nearly the same energy, can halve or double a heavy mass.", "The remaining notes are on the crystal's structure and ground state.", "Without a U, the gap in r²SCAN+rVV10 of a compound with moments on an open d shell can be several times too narrow.", "The magnetic orders were compared without spin–orbit coupling, which is strong on Ru, and can change which is lowest.", "r²SCAN+rVV10 can choose the wrong magnetic order, or give one to a crystal that really has none."], "caution": "Some of these results are doubtful; see the notes after them.", "structure": {"cell": {"a": 7.255, "b": 7.518, "c": 7.556, "alpha": 65.2, "beta": 65.11, "gamma": 64.63}, "sites": [["K", "2i", 0.2581, 0.2557, 0.2672], ["Tl", "1a", 0, 0, 0], ["Ru", "1h", 0.5, 0.5, 0.5], ["Br", "2i", 0.188, 0.3607, 0.6863], ["Br", "2i", 0.2818, 0.8127, 0.628], ["Br", "2i", 0.3795, 0.6867, 0.1833]], "relaxed_in": "r²SCAN+rVV10", "starting_structure": "a calculated one from the Alexandria database"}, "values": {"electron_mass_mₑ": 2.4, "electron_masses_by_direction_mₑ": {"at 18° from [1−11]": 1.5, "at 20° from [11−1]": 2.1, "at 17° from [1−1−1]": 11}, "electron_density_of_states_mass_mₑ": 2.1, "effective_density_of_conduction_states_at_300_K_per_cm3": 7.8e+19, "distance_to_the_next_conduction_band_of_its_spin_eV": 0.74, "hole_mass_mₑ": 3.2, "hole_masses_by_direction_mₑ": {"at 16° from c": 1.9, "at 13° from the normal to the ac plane": 3.9, "at 14° from a": 6.4}, "hole_density_of_states_mass_mₑ": 3.1, "effective_density_of_valence_states_at_300_K_per_cm3": 1.4e+20, "distance_to_the_next_valence_band_of_its_spin_eV": 0.05}, "ground_state": {"method": "r²SCAN+rVV10", "program": "dft", "energy_above_hull_meV_per_atom": 55, "magnetic_order": "antiferromagnetic"}, "notes_on_the_results": {"notes": ["The gap of these bands, 0.47 eV, is well under HSE06's, 1.80, so their edges may be other states than the real ones, or have other shapes.", "The magnetic cell is twice as large as the crystal's primitive cell. That folds the bands, so the next band can be the same one, brought from another wavevector.", "The remaining notes are on the crystal's structure and ground state.", "The crystal's relaxation began in space group R-3 with 10 atoms in the primitive cell, and didn't keep that symmetry."]}, "run_times": {"this_property": ["r²SCAN+rVV10 single point with band energies, 5 runs (20 atoms, 108 k-points, spin-polarised): from 28 s (bands at 46 k-points) to 2.8 min (bands at 320 k-points) on 16 vCPUs, summing to 7.8 min.", "BoltzTraP2, band interpolation and Boltzmann transport (20 atoms, 10 bands, 460 irreducible k-points): 5 s on 4 vCPUs (AMD EPYC).", "Together these used 2.1 vCPU-hours."]}}